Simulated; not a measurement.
{"formula": "Fe2SiS4", "space_group": "Pnma", "property": "magnetic ground state among collinear orders", "method": {"name": "r²SCAN", "program": "dft", "known_error": "On insulators without a U in our tests, it told rightly whether a magnet has a net moment or is an antiferromagnet in 124 of 135, missed measured ordered moments by 0.4 μB on average, and gave an order to 9 of 22 that really have none. Its competing phases and elements may have used one too. Put on one zero, their energies agreed within 0.13 meV per atom in nine of ten, but about one magnetic run in fifty ended in another state."}, "notes": ["The moments are spins alone, and a site's is that within a sphere whose radius is about 0.4 of its atom's shortest bond.", "A label such as Fe1 counts that element's sites, in the structure's order.", "r²SCAN's large moments can open a gap in a chalcogenide or pnictide of Fe, Co or Ni that is really a metal, as FeSe is, though a real gap may also be over twice as wide."], "caution": "Some of these results are doubtful; see the notes after them.", "structure": {"cell": {"a": 12.31, "b": 7.134, "c": 5.802}, "sites": [["Fe", "4a", 0, 0, 0], ["Fe", "4c", 0.2283, 0.25, 0.4886], ["Si", "4c", 0.4122, 0.25, 0.9092], ["S", "4c", 0.0717, 0.25, 0.7396], ["S", "4c", 0.4083, 0.25, 0.2741], ["S", "8d", 0.1661, 0.5144, 0.2518]], "relaxed_in": "r²SCAN", "starting_structure": "a measured one from the Crystallography Open Database"}, "values": {"magnetic_order": "antiferromagnetic", "kind_of_order_is_decided_in_this_method": true, "net_moment_μB_per_formula_unit": 0.0, "site_moments_μB": {"Fe1": [3.39, -3.39], "Fe2": [3.37, -3.37], "S1": [0.04, -0.04], "S2": [0.09, -0.09]}, "list_of_orders": [{"order": "the ground state's order (spins opposed in none of the Fe1–Fe1 pairs at 3.59 Å, none of the Fe1–Fe2 pairs at 3.77 Å, all at 4.44 Å, all of the Fe2–Fe2 pairs at 4.64 Å, none of the Fe1–Fe1 pairs at 6.82 Å and all at 6.84 Å)", "energy_meV_per_magnetic_atom": -68}, {"order": "spins opposed in none of the Fe1–Fe1 pairs at 3.59 Å, all of the Fe1–Fe2 pairs at 3.77 Å, all at 4.44 Å, none of the Fe2–Fe2 pairs at 4.64 Å, none of the Fe1–Fe1 pairs at 6.82 Å and none at 6.84 Å", "energy_meV_per_magnetic_atom": -63}, {"order": "spins opposed in half of the Fe1–Fe1 pairs at 3.59 Å, 1/4 of the Fe1–Fe2 pairs at 3.77 Å, 3/4 at 4.44 Å, all of the Fe2–Fe2 pairs at 4.64 Å, half of the Fe1–Fe1 pairs at 6.82 Å and half at 6.84 Å", "energy_meV_per_magnetic_atom": -62}, {"order": "spins opposed in all of the Fe1–Fe1 pairs at 3.59 Å, half of the Fe1–Fe2 pairs at 3.77 Å, half at 4.44 Å, all of the Fe2–Fe2 pairs at 4.64 Å, all of the Fe1–Fe1 pairs at 6.82 Å and none at 6.84 Å", "energy_meV_per_magnetic_atom": -60}, {"order": "parallel spins", "energy_meV_per_magnetic_atom": 0}]}, "ground_state": {"method": "r²SCAN", "program": "dft", "energy_above_hull_meV_per_atom": 37}, "notes_on_the_results": {"notes": ["By their coarse meshes of k-points, the list's energies can be several meV off.", "Learned potentials relaxed some other structures of this formula and put them higher, and DFT didn't calculate them, so one may still be lower.", "Spins are parallel out to 3.79 Å, and opposed in all of the Fe1–Fe2 pairs at 4.37 Å and in all at 4.46 Å. The spins form alternating (001) layers, 2.9 Å apart.", "This is the lowest state found from 39 collinear starts. The list's distances and energies, per Fe, are from rougher runs with fewer k-points, on the structure relaxed from parallel spins. With the two compared states relaxed and with the full k-points, this state lies 75 meV per Fe below parallel spins. The list leaves out further states, from −58 up."]}}